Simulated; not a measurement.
{"subject": "A step of wet etching: the Si–C bond of Si(OH)₂F–CH₃, attacked in water by peracetic acid, as an oxidant, with 3 further water molecules", "context": "The cluster is a free molecule that stands for one site of a low-k organosilicate, with no lattice to hold it. The etchant is met in mixtures of HF, H₂O₂ and acetic acid. Clusters and etchants are crossed systematically, so this needn't be a workable etch, and one step's rate isn't a film's etch rate.", "cluster_smiles": "O[Si:1](O)(F)[CH3:2]", "etchant_smiles": "[OH:3][O:4]C(C)=O", "numbered_atoms": "1 is the centre, 2 leaves it, and 3 or an atom like it attacks, and parts from 4. Protons on N, O, S and halogens are free to move, so the names are of the starting forms.", "total_charge": 0, "method": {"search": "A learned potential (OrbMol-v2), with a correction for the solvent that we fitted to DFT, searched at random for the complexes, intermediates and saddles, with protons passing directly or by way of the other molecules. It kept only paths on which the named etchant breaks the named bond, though a water may bind the centre too, and which leave the cluster's other bonds whole. So an attack by another of the molecules, on another bond or on a capping group may be faster. Most of that search ran on a quicker network that we taught to copy the potential, which then refined the lowest. All structures are closed shells, so no path by way of radicals, or of the solid's own electrons and holes, was searched.", "structures_and_vibrations": "B3LYP-D4 in PySCF, in a C-PCM continuum of water with SMD's radii (but at least 2 Å for metals), then converged the lowest candidates, followed each saddle downhill to both its ends by relaxations in short steps, and gave the vibrations, by differences of its forces. Its basis is def2-SVP on H to F, and def2-TZVP on heavier atoms without the main groups' f functions, with diffuse functions on N, chalcogens and halogens. Every structure, vibration and energy here is from DFT or beyond. ", "energies": "Final energies are single points by PySCF, in the def2-TZVPD basis with density fitting, in SMD's continuum of water at 25 °C, with SMD18's radii for Br and I and at least 2 Å for each metal. Elements past Kr have def2's scalar-relativistic core potentials, and there is no other relativity, no spin–orbit coupling and no counterpoise correction. The second continuum is C-PCM, with 1.2 times the van der Waals radii (1.32 Å for H, and at least 2.4 Å for metals) and no surface tensions. The values in a vacuum are on the same structures. There most ions with two or more negative charges don't bind their last electrons, which only the basis holds in. CCSD(T) is a composite estimate of its basis limit in a vacuum, with ωB97M-V's solvation energy added: Hartree–Fock in quadruple zeta, MP2's correlation extrapolated from triple and quadruple zeta (both by PySCF), and Psi4's DLPNO-CCSD(T) less its local MP2 in triple zeta, with its normal cut-offs, but for a tight one on pairs and looser ones on triples. The bases are jun-cc-pV(n+d)Z for H, B to F and Al to Cl, cc-pwCVnZ for the d block, and aug-cc-pwCVnZ less its highest diffuse shell for the heavier p block, with core potentials from Cu on. The d block's outer cores and the heavier p block's d shells are correlated, and other cores are frozen. On 14 small reactions of ours, the local approximation was 0.014 eV (0.6% of their mean size) from canonical CCSD(T) on average, and at most 0.04 eV (3%), and bound every complex a little too weakly.", "charges_and_bond_orders": "Charges, Wiberg's bond orders (both in intrinsic atomic orbitals) and frontier levels are ωB97M-V's in SMD. Atoms are numbered by their lines in that point's own structure, and angles are in degrees.", "free_energies": "A free energy adds to each method's energy the zero-point and thermal terms of a rigid rotor and harmonic oscillator, with Grimme's free-rotor entropy for soft modes, at 1 mol/L. Each state is the lowest arrangement that was found for it, with no symmetry number or entropy of conformers, so values are for one bond. Changes of conformer and of hydrogen bonds, the moves of protons away from an intermediate's centre or within the reactants' and products' complexes, and a metal's uptake of water are all taken to be fast.", "barriers_and_rates": "The barrier is the largest rise in free energy along the path, from the separate reactants, their complex, or any intermediate that is reached before that rise's top. B3LYP-D4, with estimated thermal terms, judges which minima off the path are so reached. But where such a minimum seemed deep enough to raise the barrier, and its way in lay within about 30 kJ/mol of that top, ωB97M-V at 25 °C settles it for all methods. Every method's barrier is along the path that is lowest by ωB97M-V, which needn't be its own lowest. Rates are Eyring's, with no tunnelling or recrossing. The continuum is that of pure water at 25 °C at every temperature, which is a rough stand-in for a hot or concentrated bath, and its own entropy is counted in the energy. Bringing molecules together costs a gas's entropy here, so a barrier from the separate reactants probably grows too fast with temperature, by roughly 15 kJ/mol in 100 K, and these rates give no reliable activation energy."}, "known_errors": "These calculations missed their check against measurements, in every method. On 31 measured rates of molecules in water, ωB97M-V's barriers are 13 kJ/mol (17%) off on average, which is over a hundredfold in rate. It orders 49 of 53 clearly different pairs of molecules' rates rightly, but its differences are about as far off as the measured ones are large. Against 19 etch rates of Si, Ge and their compounds, each taken as one site's barrier, it's 27 kJ/mol (30%) off, and orders only 16 of 21 clear pairs rightly, so it doesn't predict selectivities. Its 22 activation energies are 30 kJ/mol (51%) too low on average. No molecule tested an oxidation, fluoride's attack on Si, or any bond of Si or Ge but Si–O, and nothing tested HfO₂, ZrO₂, a low-k film or any III–V compound but AlN. In our oxidations by peroxides, ωB97M-V is on average 14 kJ/mol (about 12% of the barrier) above CCSD(T) at 100 highest saddles whose O–O is over 1.7 Å, by up to 49, but on average level with it at 292 shorter ones. So a barrier with a long O–O is probably too high, and its choice between two mechanisms with unlike O–O lengths is unreliable. The products' complex is the lowest oxidised form that was found, which may lie further steps beyond the last saddle. In our own tests, three new searches in place of the one, with an earlier and less thorough way of following them up, moved 102 barriers by 4 kJ/mol (6%) on average, 13 of them by over 10, and by at most 26. Converging and vibrating the structures again in a triple-zeta basis on every atom moved 21 smaller cases' barriers by 1.2 kJ/mol (1.4%) on average, and by at most 4. The forces leave out the grid's response. Adding it, on a finer grid, moved 34 structures' free energies by 0.3 kJ/mol on average (0.4% of a typical barrier), and by at most 3.", "separate_reactants": {"about": "The zero of every level is the cluster alone at 1 mol/L, and the etchant together with its waters at 1 mol/L, each in the continuum.", "cluster": {"centre": "Si2", "centre's_charge": 1.91, "centre's_neighbours": [{"atoms": "Si2–C1", "group": "CH₃, which leaves", "length_ang": 1.829, "bond_order": 0.83, "charge": -0.95}, {"atoms": "Si2–O3", "group": "OH", "length_ang": 1.637, "bond_order": 0.77, "charge": -0.91, "hydrogen_bonds_accepted": 0, "angle_from_the_leaving_atom": 110}, {"atoms": "Si2–O4", "group": "OH", "length_ang": 1.637, "bond_order": 0.77, "charge": -0.91, "hydrogen_bonds_accepted": 0, "angle_from_the_leaving_atom": 110}, {"atoms": "Si2–F5", "group": "F", "length_ang": 1.627, "bond_order": 0.61, "charge": -0.6, "hydrogen_bonds_accepted": 0, "angle_from_the_leaving_atom": 110}], "highest_filled_eV": -11.756, "lowest_empty_eV": 0.713}, "etchant_with_its_waters": {"molecules": "C₂H₄O₃ + 3 H₂O", "highest_filled_eV": -11.032}}, "mechanism": "oxidation in several steps", "lowest_path_found": [{"point": "the reactants' complex", "molecules": "SiCH₅O₂F + C₂H₄O₃ + 3 H₂O", "free_energy_at_25_C_kJ_per_mol": {"ωB97M-V": 15.5, "PBE0-D3(BJ)": 13.5, "r²SCAN-D4": 10.7, "LC-ωPBE-D3(BJ)": 18.6, "ωB97M-V in C-PCM": 18.7}, "energy_without_thermal_terms_by_ωB97M-V_kJ_per_mol": -46.4, "centre": "Si2", "centre's_charge": 1.89, "centre's_neighbours": [{"atoms": "Si2–C5", "group": "CH₃, which leaves", "length_ang": 1.833, "bond_order": 0.83, "charge": -0.94}, {"atoms": "Si2–O1", "group": "OH", "length_ang": 1.644, "bond_order": 0.75, "charge": -0.9, "hydrogen_bonds_accepted": 1, "angle_from_the_leaving_atom": 111}, {"atoms": "Si2–O3", "group": "OH", "length_ang": 1.626, "bond_order": 0.8, "charge": -0.94, "hydrogen_bonds_accepted": 0, "angle_from_the_leaving_atom": 112}, {"atoms": "Si2–F4", "group": "F", "length_ang": 1.63, "bond_order": 0.61, "charge": -0.6, "hydrogen_bonds_accepted": 0, "angle_from_the_leaving_atom": 109}]}, {"point": "saddle 1", "what": "Between the two ends of its descents, Si2–O6 forms and H19 moves from O6 to O12.", "unstable_mode_per_cm": "252i", "that_mode_mostly_changes": ["O12–H19", "O6–H19"], "free_energy_at_25_C_kJ_per_mol": {"ωB97M-V": 61.2, "PBE0-D3(BJ)": 62.1, "r²SCAN-D4": 53.4, "LC-ωPBE-D3(BJ)": 62.9, "ωB97M-V in C-PCM": 72.2}, "energy_without_thermal_terms_by_ωB97M-V_kJ_per_mol": 7.3, "note": "By ωB97M-V, with the thermal terms, it lies under a neighbouring minimum, and so is no barrier from that side.", "centre": "Si2", "centre's_charge": 1.84, "centre's_neighbours": [{"atoms": "Si2–C5", "group": "CH₃, which leaves", "length_ang": 1.857, "bond_order": 0.79, "charge": -0.94}, {"atoms": "Si2–O1", "group": "OH", "length_ang": 1.661, "bond_order": 0.74, "charge": -0.91, "hydrogen_bonds_accepted": 0, "angle_from_the_leaving_atom": 121}, {"atoms": "Si2–O3", "group": "OH", "length_ang": 1.676, "bond_order": 0.7, "charge": -0.88, "hydrogen_bonds_accepted": 1, "angle_from_the_leaving_atom": 119}, {"atoms": "Si2–F4", "group": "F", "length_ang": 1.69, "bond_order": 0.53, "charge": -0.64, "hydrogen_bonds_accepted": 0, "angle_from_the_leaving_atom": 97}, {"atoms": "Si2–O6", "group": "OH(O)", "length_ang": 2.082, "bond_order": 0.27, "charge": -0.4, "hydrogen_bonds_accepted": 0, "angle_from_the_leaving_atom": 85}], "other_changing_bonds": [{"atoms": "O6–H19", "length_ang": 1.147, "bond_order": 0.48}, {"atoms": "O12–H19", "length_ang": 1.28, "bond_order": 0.36}], "other_imaginary_modes_counted_as_real_per_cm": ["30i"]}, {"point": "intermediate 1", "what": "an adduct", "molecules": "SiC₃H₈O₅F⁻ + H₃O⁺ + 2 H₂O", "free_energy_at_25_C_kJ_per_mol": {"ωB97M-V": 62.6, "PBE0-D3(BJ)": 60.3, "r²SCAN-D4": 50.7, "LC-ωPBE-D3(BJ)": 63.8, "ωB97M-V in C-PCM": 65.8}, "energy_without_thermal_terms_by_ωB97M-V_kJ_per_mol": -4.5, "centre": "Si2", "centre's_charge": 1.83, "centre's_neighbours": [{"atoms": "Si2–C5", "group": "CH₃, which leaves", "length_ang": 1.869, "bond_order": 0.77, "charge": -0.93}, {"atoms": "Si2–O1", "group": "OH", "length_ang": 1.697, "bond_order": 0.67, "charge": -0.87, "hydrogen_bonds_accepted": 1, "angle_from_the_leaving_atom": 120}, {"atoms": "Si2–O3", "group": "OH", "length_ang": 1.694, "bond_order": 0.67, "charge": -0.87, "hydrogen_bonds_accepted": 1, "angle_from_the_leaving_atom": 120}, {"atoms": "Si2–F4", "group": "F", "length_ang": 1.745, "bond_order": 0.47, "charge": -0.67, "hydrogen_bonds_accepted": 0, "angle_from_the_leaving_atom": 93}, {"atoms": "Si2–O6", "group": "O(O)", "length_ang": 1.852, "bond_order": 0.45, "charge": -0.55, "hydrogen_bonds_accepted": 0, "angle_from_the_leaving_atom": 97}]}, {"point": "saddle 2", "what": "Between the two ends of its descents, C5–O6 forms, Si2–C5 breaks and O6–O7 breaks.", "unstable_mode_per_cm": "541i", "that_mode_mostly_changes": ["O6–O7", "C5–O6"], "free_energy_at_25_C_kJ_per_mol": {"ωB97M-V": 152.1, "PBE0-D3(BJ)": 125.3, "r²SCAN-D4": 85.0, "LC-ωPBE-D3(BJ)": 175.4, "ωB97M-V in C-PCM": 160.0}, "energy_without_thermal_terms_by_ωB97M-V_kJ_per_mol": 84.3, "centre": "Si2", "centre's_charge": 1.88, "centre's_neighbours": [{"atoms": "Si2–C5", "group": "CH₃, which leaves", "length_ang": 2.004, "bond_order": 0.51, "charge": -0.76}, {"atoms": "Si2–O1", "group": "OH", "length_ang": 1.677, "bond_order": 0.68, "charge": -0.87, "hydrogen_bonds_accepted": 1, "angle_from_the_leaving_atom": 118}, {"atoms": "Si2–O3", "group": "OH", "length_ang": 1.682, "bond_order": 0.69, "charge": -0.88, "hydrogen_bonds_accepted": 1, "angle_from_the_leaving_atom": 129}, {"atoms": "Si2–F4", "group": "F", "length_ang": 1.668, "bond_order": 0.53, "charge": -0.63, "hydrogen_bonds_accepted": 0, "angle_from_the_leaving_atom": 90}, {"atoms": "Si2–O6", "group": "O(O)", "length_ang": 1.711, "bond_order": 0.59, "charge": -0.54, "hydrogen_bonds_accepted": 0, "angle_from_the_leaving_atom": 70}], "other_changing_bonds": [{"atoms": "C5–O6", "length_ang": 2.15, "bond_order": 0.33}, {"atoms": "O6–O7", "length_ang": 1.812, "bond_order": 0.52}], "other_imaginary_modes_counted_as_real_per_cm": ["27i"]}, {"point": "the products' complex", "molecules": "SiCH₅O₃F + C₂H₄O₂ + 3 H₂O", "free_energy_at_25_C_kJ_per_mol": {"ωB97M-V": -317.1, "PBE0-D3(BJ)": -316.0, "r²SCAN-D4": -315.8, "LC-ωPBE-D3(BJ)": -316.1, "ωB97M-V in C-PCM": -312.9}, "energy_without_thermal_terms_by_ωB97M-V_kJ_per_mol": -387.6, "centre": "Si2", "centre's_charge": 1.99, "centre's_neighbours": [{"atoms": "Si2–C5", "group": "CH₃(O), which leaves", "length_ang": 2.739, "bond_order": 0, "charge": -0.21}, {"atoms": "Si2–O1", "group": "OH", "length_ang": 1.614, "bond_order": 0.8, "charge": -0.94, "hydrogen_bonds_accepted": 0}, {"atoms": "Si2–O3", "group": "OH", "length_ang": 1.614, "bond_order": 0.8, "charge": -0.94, "hydrogen_bonds_accepted": 0}, {"atoms": "Si2–F4", "group": "F", "length_ang": 1.61, "bond_order": 0.62, "charge": -0.59, "hydrogen_bonds_accepted": 0}, {"atoms": "Si2–O6", "group": "O(C)", "length_ang": 1.636, "bond_order": 0.7, "charge": -0.75, "hydrogen_bonds_accepted": 1}]}], "barrier": {"at_25_C_kJ_per_mol": {"ωB97M-V": 152.1, "PBE0-D3(BJ)": 125.3, "r²SCAN-D4": 85.0, "LC-ωPBE-D3(BJ)": 175.4, "ωB97M-V in C-PCM": 160.0}, "range_over_the_methods_kJ_per_mol": 90.4, "that_range_as_percent_of_ωB97M-V's_barrier": 59, "by_ωB97M-V_it_runs": "from the separate reactants to saddle 2", "its_parts_by_ωB97M-V_kJ_per_mol": {"energy_in_a_vacuum": 77.7, "the_continuum": 6.7, "zero_point_energy": 9.9, "thermal_enthalpy": -5.2, "minus_T_times_entropy": 63.0}, "the_same_rise_by_the_structures'_B3LYP-D4_kJ_per_mol": 116.9}, "rates": [{"celsius": 25, "barrier_by_ωB97M-V_kJ_per_mol": 152.1, "log10_of_the_rate_per_second_with_1_mol_per_L_of_etchant": {"ωB97M-V": -13.8, "PBE0-D3(BJ)": -9.2, "r²SCAN-D4": -2.1, "LC-ωPBE-D3(BJ)": -17.9, "ωB97M-V in C-PCM": -15.2}, "log10_of_the_dilute_rate_constant_from_the_separate_reactants_by_ωB97M-V_L_per_mol_s": -13.8}, {"celsius": 80, "barrier_by_ωB97M-V_kJ_per_mol": 163.8, "log10_of_the_rate_per_second_with_1_mol_per_L_of_etchant": {"ωB97M-V": -11.4, "PBE0-D3(BJ)": -7.4, "r²SCAN-D4": -1.4, "LC-ωPBE-D3(BJ)": -14.8, "ωB97M-V in C-PCM": -12.5}}], "another_path": {"mechanism": "oxidation in several steps", "points": ["the reactants' complex", {"point": "saddle 3", "what": "Between the two ends of its descents, Si2–O6 forms and H19 moves from O13 to O1.", "unstable_mode_per_cm": "87i", "that_mode_mostly_changes": ["Si2–O6"], "free_energy_at_25_C_kJ_per_mol": {"ωB97M-V": 104.1, "PBE0-D3(BJ)": 102.4, "r²SCAN-D4": 93.9, "LC-ωPBE-D3(BJ)": 107.8, "ωB97M-V in C-PCM": 113.7}, "energy_without_thermal_terms_by_ωB97M-V_kJ_per_mol": 45.6, "centre": "Si2", "centre's_charge": 1.86, "centre's_neighbours": [{"atoms": "Si2–C5", "group": "CH₃, which leaves", "length_ang": 1.845, "bond_order": 0.81, "charge": -0.93}, {"atoms": "Si2–O1", "group": "OH", "length_ang": 1.655, "bond_order": 0.71, "charge": -0.86, "hydrogen_bonds_accepted": 1, "angle_from_the_leaving_atom": 114}, {"atoms": "Si2–O3", "group": "OH", "length_ang": 1.649, "bond_order": 0.76, "charge": -0.92, "hydrogen_bonds_accepted": 0, "angle_from_the_leaving_atom": 121}, {"atoms": "Si2–F4", "group": "F", "length_ang": 1.661, "bond_order": 0.56, "charge": -0.59, "hydrogen_bonds_accepted": 1, "angle_from_the_leaving_atom": 103}, {"atoms": "Si2–O6", "group": "O(O)", "length_ang": 2.484, "bond_order": 0.16, "charge": -0.64, "hydrogen_bonds_accepted": 0, "angle_from_the_leaving_atom": 86}], "other_changing_bonds": [{"atoms": "O1–H19", "length_ang": 1.449, "bond_order": 0.22}, {"atoms": "O13–H19", "length_ang": 1.051, "bond_order": 0.6}], "other_imaginary_modes_counted_as_real_per_cm": ["10i"]}, {"point": "intermediate 2", "what": "an adduct", "molecules": "SiC₃H₉O₅F + 3 H₂O", "free_energy_at_25_C_kJ_per_mol": {"ωB97M-V": 59.1, "PBE0-D3(BJ)": 61.9, "r²SCAN-D4": 52.9, "LC-ωPBE-D3(BJ)": 63.2, "ωB97M-V in C-PCM": 60.5}, "energy_without_thermal_terms_by_ωB97M-V_kJ_per_mol": -4.3, "centre": "Si2", "centre's_charge": 1.83, "centre's_neighbours": [{"atoms": "Si2–C5", "group": "CH₃, which leaves", "length_ang": 1.859, "bond_order": 0.79, "charge": -0.94}, {"atoms": "Si2–O1", "group": "OH₂", "length_ang": 1.915, "bond_order": 0.38, "charge": -0.72, "hydrogen_bonds_accepted": 0, "angle_from_the_leaving_atom": 90}, {"atoms": "Si2–O3", "group": "OH", "length_ang": 1.666, "bond_order": 0.74, "charge": -0.91, "hydrogen_bonds_accepted": 0, "angle_from_the_leaving_atom": 123}, {"atoms": "Si2–F4", "group": "F", "length_ang": 1.688, "bond_order": 0.53, "charge": -0.64, "hydrogen_bonds_accepted": 0, "angle_from_the_leaving_atom": 98}, {"atoms": "Si2–O6", "group": "O(O)", "length_ang": 1.751, "bond_order": 0.57, "charge": -0.5, "hydrogen_bonds_accepted": 1, "angle_from_the_leaving_atom": 117}]}, {"point": "saddle 4", "what": "Between the two ends of its descents, C5–O6 forms, Si2–C5 breaks, O6–O7 breaks, H15 moves from O3 to O12 and H25 moves from O12 to O7.", "unstable_mode_per_cm": "536i", "that_mode_mostly_changes": ["O6–O7", "C5–O6"], "free_energy_at_25_C_kJ_per_mol": {"ωB97M-V": 159.0, "PBE0-D3(BJ)": 133.0, "r²SCAN-D4": 91.5, "LC-ωPBE-D3(BJ)": 182.5, "ωB97M-V in C-PCM": 161.8}, "energy_without_thermal_terms_by_ωB97M-V_kJ_per_mol": 98.6, "centre": "Si2", "centre's_charge": 1.89, "centre's_neighbours": [{"atoms": "Si2–C5", "group": "CH₃, which leaves", "length_ang": 2.002, "bond_order": 0.51, "charge": -0.75}, {"atoms": "Si2–O1", "group": "OH", "length_ang": 1.652, "bond_order": 0.75, "charge": -0.9, "hydrogen_bonds_accepted": 1, "angle_from_the_leaving_atom": 125}, {"atoms": "Si2–O3", "group": "OH₂", "length_ang": 1.733, "bond_order": 0.56, "charge": -0.73, "hydrogen_bonds_accepted": 0, "angle_from_the_leaving_atom": 123}, {"atoms": "Si2–F4", "group": "F", "length_ang": 1.662, "bond_order": 0.54, "charge": -0.62, "hydrogen_bonds_accepted": 0, "angle_from_the_leaving_atom": 90}, {"atoms": "Si2–O6", "group": "O(O)", "length_ang": 1.694, "bond_order": 0.62, "charge": -0.54, "hydrogen_bonds_accepted": 0, "angle_from_the_leaving_atom": 70}], "other_changing_bonds": [{"atoms": "O3–H15", "length_ang": 1.032, "bond_order": 0.63}, {"atoms": "C5–O6", "length_ang": 2.141, "bond_order": 0.34}, {"atoms": "O6–O7", "length_ang": 1.82, "bond_order": 0.51}, {"atoms": "O12–H15", "length_ang": 1.515, "bond_order": 0.19}]}, "the products' complex"], "barrier_at_25_C_kJ_per_mol": {"ωB97M-V": 159.0, "PBE0-D3(BJ)": 133.0, "r²SCAN-D4": 93.9, "LC-ωPBE-D3(BJ)": 182.5, "ωB97M-V in C-PCM": 161.8}}, "net_reaction": {"about": "That bond's reaction with the neutral reagent, between separate molecules in the continuum with no explicit water, each at 1 mol/L but for water, which is pure. The path's own products may differ from these, as by taking up water. Against eight measured equilibria, ωB97M-V's net reactions are 28 kJ/mol (109%) too favourable for the four in which HF replaces a borate's OH, and 6 (47%) off on average for the rest.", "smiles": "CC(=O)OO + C[Si](O)(O)F >> CC(=O)O + CO[Si](O)(O)F", "free_energy_at_25_C_kJ_per_mol": {"ωB97M-V": -324.0, "PBE0-D3(BJ)": -315.7, "r²SCAN-D4": -312.1, "LC-ωPBE-D3(BJ)": -323.7, "CCSD(T)": -332.1, "ωB97M-V in C-PCM": -324.2}, "energy_without_thermal_terms_by_ωB97M-V_kJ_per_mol": -333.6}, "other_saddles_or_held_points": {"about": "These are the structures' own B3LYP-D4 energies, with no thermal terms, above the reactants' complex. None is on the paths above.", "list": [{"between": ["the reactants' complex", "an adduct"], "is_a_saddle": true, "energy_kJ_per_mol": 55.5, "changing_bonds_ang": ["Si–O 2.35"]}, {"between": ["the reactants' complex", "the products' complex"], "is_a_saddle": true, "energy_kJ_per_mol": 115.4, "changing_bonds_ang": ["Si–C 2.01", "C–O 2.16", "O–O 1.79"]}]}, "starts_in_the_search": 7566, "doubts": ["Some of these results are doubtful; see the notes after them."], "series": ["Si–CH₃, with OH or F on the centre, in which what changes is the number of F groups on the centre", "Si(OH)₂F–CH₃ with each etchant"], "structures_ang": {"the separate cluster": ["C 1.199 0.832 0.061", "Si -0.300 -0.211 0.174", "O -0.021 -1.671 -0.510", "O -1.580 0.573 -0.477", "F -0.668 -0.489 1.735", "H 2.050 0.339 0.557", "H 1.465 1.008 -0.993", "H 1.029 1.806 0.545", "H -0.723 -2.337 -0.564", "H -2.451 0.149 -0.529"], "the reactants' complex": ["O -0.252 -1.783 -0.262", "Si -0.875 -1.216 -1.674", "O -0.301 0.258 -2.050", "F -0.361 -2.241 -2.833", "C -2.706 -1.252 -1.632", "O -0.981 -0.482 1.951", "O -1.480 0.657 1.245", "C -0.568 1.645 1.103", "C -1.163 2.812 0.380", "O 0.574 1.567 1.509", "O 2.140 -0.498 2.612", "O 2.354 -1.591 0.159", "O 2.097 0.904 -1.042", "H 0.743 -1.803 -0.139", "H 0.599 0.535 -1.717", "H -3.121 -0.888 -2.585", "H -3.071 -2.278 -1.463", "H -3.082 -0.609 -0.822", "H -0.717 -1.073 1.184", "H -1.137 3.682 1.053", "H -0.527 3.033 -0.490", "H -2.192 2.617 0.057", "H 2.927 -0.012 2.902", "H 1.509 0.194 2.315", "H 2.978 -2.328 0.068", "H 2.398 -1.288 1.105", "H 1.858 1.414 -0.250", "H 2.357 0.025 -0.684"], "saddle 1": ["O 0.989 0.385 2.718", "Si 1.882 0.110 1.344", "O 1.820 1.281 0.145", "F 3.356 0.634 1.982", "C 2.418 -1.608 0.886", "O 0.034 -0.474 0.583", "O -0.931 0.582 0.558", "C -2.126 0.207 1.084", "C -3.104 1.339 0.981", "O -2.344 -0.895 1.534", "O -2.697 -0.738 -2.296", "O -0.122 -1.263 -1.706", "O 1.549 0.646 -2.530", "H 1.499 0.764 3.449", "H 2.540 1.928 0.203", "H 3.177 -1.542 0.090", "H 1.613 -2.271 0.543", "H 2.898 -2.075 1.761", "H -0.024 -0.879 -0.488", "H -3.766 1.134 0.124", "H -2.604 2.303 0.823", "H -3.717 1.364 1.893", "H -2.897 -0.573 -3.231", "H -2.974 0.072 -1.839", "H -1.055 -1.061 -1.990", "H 0.472 -0.614 -2.176", "H 1.706 0.909 -1.591", "H 2.409 0.337 -2.855"], "intermediate 1": ["O 1.611 -0.487 0.973", "Si 0.899 1.043 1.146", "O -0.554 1.206 2.002", "F 1.797 1.298 2.620", "C 1.679 2.524 0.317", "O -0.254 0.604 -0.235", "O 0.499 0.464 -1.443", "C -0.065 -0.345 -2.333", "C 0.724 -0.397 -3.606", "O -1.107 -0.962 -2.143", "O -2.907 -0.001 1.621", "O -2.112 -1.865 0.094", "O 0.056 -2.685 1.132", "H 2.347 -0.627 1.588", "H -0.421 1.409 2.939", "H 2.770 2.383 0.238", "H 1.519 3.414 0.948", "H 1.285 2.736 -0.686", "H -0.016 -2.909 2.072", "H 1.645 0.195 -3.544", "H 0.089 -0.014 -4.420", "H 0.961 -1.448 -3.826", "H -2.063 0.511 1.759", "H -3.518 0.610 1.180", "H -2.481 -1.107 0.699", "H -1.265 -2.237 0.563", "H 0.648 -1.884 1.091", "H -1.763 -1.428 -0.745"], "saddle 2": ["O -1.498 -0.219 0.258", "Si -0.718 -0.313 1.740", "O 0.739 -1.150 1.669", "F -1.544 -1.681 2.217", "C -1.517 0.696 3.276", "O -0.059 1.265 1.801", "O 1.292 1.633 0.651", "C 0.968 1.841 -0.579", "C 2.105 2.315 -1.457", "O -0.173 1.676 -1.057", "O 0.953 -3.003 -0.347", "O -0.213 -0.130 -3.189", "O -1.038 -1.948 -1.567", "H -1.171 0.569 -0.251", "H 1.503 -0.571 1.523", "H -1.348 1.750 3.512", "H -2.582 0.540 3.041", "H -1.184 0.072 4.119", "H -1.329 -1.320 -0.807", "H 3.060 2.342 -0.921", "H 1.855 3.323 -1.823", "H 2.176 1.646 -2.328", "H 0.924 -2.419 0.453", "H 0.793 -3.902 -0.020", "H -0.211 0.634 -2.567", "H -0.851 0.100 -3.883", "H -0.230 -2.448 -1.173", "H -0.698 -1.301 -2.288"], "the products' complex": ["O 2.104 -1.920 1.155", "Si 0.943 -1.272 2.069", "O -0.504 -1.986 2.042", "F 1.446 -1.461 3.586", "C -0.266 1.185 2.001", "O 0.857 0.329 1.742", "O 0.032 2.040 -1.442", "C -0.785 1.029 -1.610", "C -2.205 1.408 -1.903", "O -0.420 -0.148 -1.502", "O -1.917 -2.034 -0.197", "O 2.090 -1.213 -1.407", "O 2.301 1.406 -0.359", "H 2.129 -1.716 0.178", "H -1.053 -2.004 1.203", "H -0.546 1.151 3.065", "H 0.028 2.209 1.737", "H -1.127 0.884 1.386", "H 1.915 1.049 0.474", "H -2.714 1.561 -0.936", "H -2.714 0.599 -2.441", "H -2.255 2.350 -2.466", "H -2.821 -1.712 -0.059", "H -1.484 -1.352 -0.762", "H 2.232 -1.881 -2.095", "H 0.950 1.753 -1.089", "H 2.607 0.605 -0.827", "H 1.178 -0.859 -1.543"], "saddle 3": ["O 1.306 -0.385 -0.358", "Si 0.153 -1.003 0.655", "O -0.746 -2.250 0.057", "F 1.099 -1.919 1.667", "C -0.599 0.247 1.784", "O -1.245 0.034 -1.117", "O -2.437 0.694 -0.669", "C -2.366 2.006 -0.664", "C -3.625 2.662 -0.188", "O -1.365 2.643 -1.011", "O 3.454 -3.352 1.166", "O 3.421 -1.762 -1.059", "O 0.945 1.771 -1.567", "H 2.113 -0.929 -0.631", "H -1.355 -1.877 -0.611", "H -1.682 0.084 1.886", "H -0.143 0.180 2.784", "H -0.444 1.265 1.400", "H 1.122 0.861 -1.072", "H -3.966 3.374 -0.955", "H -4.413 1.929 0.022", "H -3.395 3.233 0.725", "H 2.595 -2.994 1.462", "H 3.297 -4.300 1.032", "H 3.516 -2.429 -0.333", "H 3.253 -2.279 -1.862", "H -0.035 2.050 -1.349", "H 1.542 2.444 -1.193"], "intermediate 2": ["O 1.818 -0.646 0.536", "Si 0.100 -1.139 1.222", "O 0.612 -2.700 0.942", "F -1.481 -1.604 1.585", "C 0.460 -0.214 2.793", "O -0.392 -0.184 -0.161", "O -1.773 0.188 -0.230", "C -1.918 1.528 -0.313", "C -3.363 1.887 -0.478", "O -0.991 2.311 -0.271", "O 0.531 -0.400 -2.799", "O 2.638 -1.739 -1.708", "O 1.782 1.946 0.056", "H 2.150 -1.129 -0.286", "H -0.067 -3.371 1.105", "H -0.393 -0.226 3.486", "H 1.332 -0.656 3.301", "H 0.714 0.834 2.571", "H 1.901 0.340 0.344", "H -3.495 2.298 -1.491", "H -4.022 1.022 -0.344", "H -3.611 2.676 0.247", "H 0.134 -0.302 -1.907", "H -0.121 -0.901 -3.312", "H 1.906 -1.361 -2.257", "H 2.519 -2.701 -1.745", "H 2.211 2.193 -0.778", "H 0.818 2.048 -0.110"], "saddle 4": ["O -0.413 -1.761 -0.053", "Si -1.032 -0.570 0.910", "O 0.205 0.478 1.522", "F -0.956 -1.477 2.300", "C -2.983 -0.252 1.230", "O -1.633 0.512 -0.246", "O -0.498 1.219 -1.480", "C -0.183 0.451 -2.477", "C 0.491 1.178 -3.619", "O -0.415 -0.766 -2.532", "O 2.046 -2.683 0.853", "O 0.912 2.635 0.369", "O 2.216 -0.597 2.557", "H -0.429 -1.512 -1.014", "H 0.471 1.369 1.075", "H -3.651 0.344 0.604", "H -3.313 -1.303 1.225", "H -2.946 0.169 2.246", "H 1.030 0.059 2.024", "H 1.258 0.530 -4.064", "H 0.929 2.132 -3.297", "H -0.278 1.383 -4.382", "H 1.187 -2.422 0.442", "H 2.692 -2.653 0.132", "H 0.489 2.439 -0.494", "H 0.458 3.422 0.710", "H 2.270 -1.418 1.994", "H 2.075 -0.906 3.466"]}, "notes_on_the_results": {"doubts": ["The structures' own method gives a barrier 35 kJ/mol lower, so ωB97M-V's own saddle may lie elsewhere."]}, "run_times": ["search by a learned potential (OrbMol-v2) plus a model of solvation (28 atoms): 574 s on 32 vCPUs (Intel Xeon).", "convergence of saddles, with the descents to their ends, by B3LYP-D4 in C-PCM water, in PySCF, 9 runs (28 atoms): 70 to 1,575 s each on 8 vCPUs (AMD EPYC, Intel Xeon).", "relaxation of the lowest candidates by B3LYP-D4 in C-PCM water, in PySCF, 4 runs (28 atoms): 383 to 579 s each on 8 vCPUs (AMD EPYC, Intel Xeon).", "vibrations by B3LYP-D4 in C-PCM water, in PySCF, 9 runs (18 to 28 atoms): 214 to 1,395 s each on 16 vCPUs (AMD EPYC, Intel Xeon).", "def2-TZVPD single points in PySCF, in four functionals in SMD water, and in ωB97M-V also in C-PCM and a vacuum, 9 runs (28 atoms): 536 to 932 s each on 8 vCPUs (AMD EPYC, Intel Xeon).", "search by a learned potential (OrbMol-v2) plus a model of solvation, 3 runs (8 to 10 atoms): 22 to 279 s each on 4 vCPUs (AMD EPYC).", "relaxation of the lowest candidates by B3LYP-D4 in C-PCM water, in PySCF, 5 runs (8 to 18 atoms): 30 to 246 s each on 4 vCPUs (AMD EPYC).", "vibrations by B3LYP-D4 in C-PCM water, in PySCF, 4 runs (8 to 11 atoms): 50 to 179 s each on 4 vCPUs (AMD EPYC, Intel Xeon).", "search by a learned potential (OrbMol-v2) plus a model of solvation, 2 runs (11 to 18 atoms): 79 to 634 s each on 16 vCPUs (AMD EPYC, Intel Xeon).", "def2-TZVPD single points in PySCF, in four functionals in SMD water, and in ωB97M-V also in C-PCM and a vacuum, 5 runs (8 to 18 atoms): 44 to 325 s each on 4 vCPUs (AMD EPYC, Intel Xeon)."]}